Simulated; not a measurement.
{"step": "Ir(EtCp)(chd)* → Ir(chd)* + (EtCp)*", "covered_by": "CO*, 9 in the cell, or 5.6 a nm²", "abbreviations": {"EtCp": "ethylcyclopentadienyl, C7H9", "chd": "1,3-cyclohexadiene, C6H8"}, "face": "Ir(111)", "about": "Part of a network of reactions for the thermal atomic layer deposition of Ir on itself. The slab was cut from the crystal at rev-vdW-DF2's lattice (a = 3.859 Å), and is 11.1 Å thick, with its lowest 67% of atoms held. In rev-vdW-DF2's tests of this slab with Cl, CO and an adatom, a finer k-mesh than the energies' moved an energy of adsorption by up to 0.02 eV (1.0%), a wider cell (where the site was the same) by 0.05 eV (2.3%), and more held layers by 0.06 eV (2.9%), where the percentages are of those energies' mean size.", "method": "Plane-wave PAW DFT in our DFT code. rev-vdW-DF2 made the structures and vibrations, from starts that learned potentials proposed, and r²SCAN+rVV10, optB88-vdW and RPBE are single points on those structures. optB88-vdW is close kin to rev-vdW-DF2, so their agreement shows little. RPBE has no dispersion, so it binds large fragments too weakly, to the slab and to each other. A star marks what is adsorbed. Energies are electronic, with no zero-point energy unless they say so. PET-MAD ran with D3 dispersion. The slab is Ir150, with its lowest 100 atoms held, in a cell of 1.61 nm² by 32.5 Å, with a dipole correction. Its k-mesh is 2×2 shifted for structures and 3×3 shifted for energies, which are extrapolated from a Gaussian smearing of 0.2 eV. Each energy had a search for lower electronic states. rev-vdW-DF2's also tested for a magnet, and the other methods have spin only where it found one. In a bond or a structure the slab's atoms are marked (s) and the layer's (l), and z is from the slab's highest atom under the layer alone. Atoms count as bonded within 1.22 times the sum of their covalent radii plus 0.1 Å, and hollows of different stacking aren't told apart. Wavenumbers are with the slab held still, so by the reduced mass the stretch of a bond to one of its atoms is too low, by up to about half where that atom is much the lighter. The layer is held still too, so the stretch of a heavy atom's bond to one of its light atoms can be several times too low. The layer's copies are spectators, and whatever the equation names is added to them. Every structure has that same count, which stay whole on the slab but are arranged anew, and its energy is taken against the layer alone, as its own search arranged it, which needn't be the lowest way. What is added can squeeze the spectators into the rest of a small cell, which can cost more than on a wide face at this coverage. Only a metal atom that is added, bare or in a complex, may bond to spectators, and not if one of its ligands is their like. Any other bond to one counts as another species, and so as another step. Whether such a layer would form, or last at a process's temperature, isn't tested here. Each reactant and product is at its lowest found, in a cell of its own with the whole layer. But Ir(EtCp)(chd)* was sought by landing the free molecule, so a lower form may lie behind a barrier. A path may pass through such a form, and the values still count from the given one.", "the_layer_alone_in_rev-vdW-DF2": {"copies_by_their_bonds": {"C to 1 Ir": 9}}, "search": "The learned potential PET-MAD began 32 scans, tried tops in 144 further arrangements of the spectators, and refined the lowest. DFT tried 2 of its lowest paths, and a lower one may exist. Moves between sites, of the spectators too, are taken to be faster than the step.", "known_errors": ["Against 15 barriers of small molecules on Ru, Rh, Ir and NiAl, derived from measurements (three are those of functionals that match molecular beams, one of them RPBE), the mean absolute error was 0.41 eV (46% of the mean size) in rev-vdW-DF2, 0.50 (55%) in r²SCAN+rVV10, 0.35 (39%) in optB88-vdW and 0.16 (18%) in RPBE. On average rev-vdW-DF2 put the 7 from the gas 0.56 eV (77%) too low, the 5 splittings on the surface 0.29 eV (31%) too low and the 3 recombinations 0.28 eV (22%) too high. In rev-vdW-DF2, 29 differences between them of over 0.2 eV (0.87 on average) were 58% off, and 86% had the right sign. So rev-vdW-DF2 missed our pass mark (0.2 eV and 25%, with differences under 50% off and 85% right in sign). RPBE met it. Trends between faces are barely tested. No measured case had a halogen, a precursor or a large ligand, or was on Mo or a silicide.", "In all 26 whole reactions that were checked against tabulated enthalpies (of metal halides, carbonyls and RuO₄), all four methods put the way from the gaseous precursor to the film too far uphill, by a mean 1.6 to 1.9 eV a molecule (47% to 57% of the mean size). Their spread doesn't show this error, and how it's shared among the steps is unknown.", "That check is of clean faces. Among spectators only two values were checked, water's binding among O on Ru and CO's barrier to burning among O on Rh (with 0.44 of a layer, against the measured 0.5), and the mean absolute error was 0.18 eV (20% of the mean size) in rev-vdW-DF2, 0.33 (37%) in r²SCAN+rVV10, 0.18 (21%) in optB88-vdW and 0.27 (30%) in RPBE. These are too few for a pass.", "A lower arrangement may exist. A fragment that is no step's reactant has seldom had such a start.", "Of 161 random states and tops on covered faces, a search twice as long from another seed found one lower by over 0.1 eV for 29 (18%), by 1.12 eV at most, and only a higher one for 25. It found one for 1 of the 2 that had none.", "In 14 random cases with no spin in the narrower cells, VASP's r²SCAN+rVV10 gave the saddles' heights over their two ends within 0.008 eV of this program's on average (1.0% of their mean size), and 0.04 eV at worst."], "outcome": "The top is a saddle that was converged on DFT's forces, with a negative curvature along its mode. DFT relaxations from its two sides gave the structures before and after it. Those could stop at 0.05 eV/Å, so either may be a shelf and no true minimum. It's the highest point of a path of several stages, not all of which DFT followed. The saddle's mode hardly changes the reacting Ir–C distance, so it's mainly another motion, such as a turn, a slide or an approach to the slab.", "top_above_the_reactants_eV": {"covered": {"rev-vdW-DF2": 0.56, "r²SCAN+rVV10": 0.33, "optB88-vdW": 0.75, "RPBE": 1.94, "range": "1.61 eV, 180% of their mean size (0.42 eV without RPBE)"}, "clean": {"rev-vdW-DF2": 0.42, "r²SCAN+rVV10": 0.38, "optB88-vdW": 0.55, "RPBE": 1.06}}, "top_above_the_free_molecule_eV": {"covered": {"rev-vdW-DF2": -0.65, "r²SCAN+rVV10": -1.22, "optB88-vdW": -0.67, "RPBE": 2.81, "range": "4.03 eV, 301% of their mean size (0.57 eV without RPBE)", "signs": "differ, but only by RPBE's"}, "clean": {"rev-vdW-DF2": -0.87, "r²SCAN+rVV10": -1.33, "optB88-vdW": -0.84, "RPBE": 1.61}}, "rise_of_the_top_from_the_clean_face_eV": {"rev-vdW-DF2": 0.22, "r²SCAN+rVV10": 0.11, "optB88-vdW": 0.17, "RPBE": 1.19, "range": "1.08 eV, 256% of their mean size (0.11 eV without RPBE)", "signs": "agree"}, "rates": {"about": "By transition-state theory, at kT/h over the highest in free energy of the top and the two sides, with no tunnelling, diffusion or count of equivalent paths. Where two fragments meet, a constant is per site, and is to be multiplied by both coverages. The adsorbate's atoms vibrate harmonically on a rigid slab, with imaginary modes and those under 50 cm⁻¹ raised to that, which understates the entropy of what is loosely bound. They leave out the layer's own vibrations and the entropy of its arrangements. The products apart have no energy here, so no rise to them is counted.", "°C": [200, 300, 400], "forward": {"rev-vdW-DF2_zero_point_change_to_the_top_eV": -0.06, "rev-vdW-DF2_prefactor_over_the_top_at_300_°C_per_s": "5.3e+10", "log10_rate_constant_per_s": {"rev-vdW-DF2": [5.4, 6.3, 7.0], "r²SCAN+rVV10": [8.0, 8.4, 8.7], "optB88-vdW": [3.4, 4.7, 5.6], "RPBE": [-9.2, -5.7, -3.3], "range": [17.2, 14.1, 12.0], "range_without_RPBE": [4.6, 3.7, 3.1]}}, "from_the_gas": {"about": "Of an ideal gas that is trapped at every collision, and then either leaves or takes this step, on 15 sites a nm². It assumes a free way to where the path begins, which may be a ready hole in the layer, so the real chance may be orders of magnitude lower.", "collisions_per_site_and_s_at_10_Pa": [4200.0, 3800.0, 3500.0], "log10_chance_per_collision_if_the_way_in_is_free": {"rev-vdW-DF2": [-0.4, -1.4, -2.2], "r²SCAN+rVV10": [0.0, 0.0, 0.0], "optB88-vdW": [-0.3, -1.2, -2.0], "RPBE": [-37.0, -31.7, -28.0], "range": [37.0, 31.7, 28.0], "range_without_RPBE": [0.4, 1.4, 2.2]}}}, "in_rev-vdW-DF2": {"apart": {"Ir(EtCp)(chd)*": "C to 1 Ir", "Ir(chd)*": "Ir to 3 Ir"}, "along_the_path": {"before": {"eV_against_the_top_on_the_structures_mesh": -0.1, "parting_Ir1–C14_Å": 2.25, "bonded": "C to 1 Ir (×5)"}, "top": {"eV_against_the_top_on_the_structures_mesh": 0.0, "parting_Ir1–C14_Å": 2.24, "bonded": "C to 1 Ir (×5)"}, "after": {"eV_against_the_top_on_the_structures_mesh": -1.68, "parting_Ir1–C14_Å": 3.34, "bonded": "Ir to 3 Ir; C to 1 Ir (×5)"}}, "at_the_top": {"bonds_to_the_slab_Å": {"C9–Ir(s)": [2.26], "C10–Ir(s)": [2.14], "C12–Ir(s)": [2.12], "C14–Ir(s)": [2.1], "C16–Ir(s)": [2.17]}, "own_bonds_Å": {"C2–C6": 1.52, "C6–C9": 1.5, "C9–C10": 1.5, "Ir1–C12": 2.48, "C10–C12": 1.5, "Ir1–C14": 2.24, "C12–C14": 1.47, "Ir1–H15": 1.82, "C14–H15": 1.18, "C9–C16": 1.44, "C14–C16": 1.49, "Ir1–C18": 2.12, "Ir1–C20": 2.13, "C18–C20": 1.43, "Ir1–C22": 2.11, "C20–C22": 1.45, "C22–C24": 1.51, "C24–C27": 1.54, "Ir1–C30": 2.12, "C18–C30": 1.45, "C27–C30": 1.51}, "bader_charge_e": 0.4, "bader_charges_e": {"Ir1": 0.4, "C2": 0.02, "C6": 0.06, "C9": -0.05, "C10": -0.08, "C12": -0.14, "C14": -0.22, "C16": -0.08, "C18": -0.08, "C20": -0.08, "C22": -0.04, "C24": 0.05, "C27": 0.06, "C30": -0.06}, "work_function_eV": {"the_layer_alone": 6.1, "with_it": 4.67}, "wavenumbers_cm-1": "34i 39 64 83 88 107 113 131 148 160 167 181 249 256 289 332 400 409 428 439 453 477 515 543 576 599 605 614 628 714 748 779 786 828 832 845 858 869 881 898 928 933 953 956 971 1000 1006 1010 1033 1043 1068 1089 1098 1114 1126 1167 1178 1215 1220 1232 1244 1255 1301 1317 1322 1354 1365 1380 1397 1401 1410 1416 1432 1441 1446 1522 2154 2789 2840 2886 2908 2923 2933 2969 2985 2999 3021 3036 3043 3082 3099 3100 3180", "to_the_nearest_spectators_Å": ["H21–O(l) 2.30", "H21–O(l) 2.33", "H19–O(l) 2.45"], "structure_Å": "Ir1 0.00 0.00 2.77; C2 2.08 -5.90 3.19; H3 2.63 -6.14 2.25; H4 2.65 -5.11 3.70; H5 2.11 -6.80 3.82; C6 0.66 -5.49 2.88; H7 0.11 -5.30 3.83; H8 0.10 -6.32 2.40; C9 0.50 -4.24 2.06; C10 -0.87 -3.66 1.87; H11 -1.65 -4.03 2.55; C12 -0.69 -2.17 1.80; H13 -1.51 -1.51 2.16; C14 0.76 -1.89 1.82; H15 1.42 -1.00 2.22; C16 1.47 -3.18 2.00; H17 2.45 -3.22 2.47; C18 -1.15 0.61 4.44; H19 -2.24 0.69 4.37; C20 -0.30 1.68 4.04; H21 -0.70 2.64 3.73; C22 1.10 1.32 4.00; H23 1.77 2.01 3.49; C24 1.73 0.54 5.13; H25 2.69 0.14 4.79; H26 1.96 1.25 5.95; C27 0.80 -0.59 5.60; H28 1.30 -1.57 5.54; H29 0.50 -0.47 6.66; C30 -0.45 -0.62 4.75; H31 -1.07 -1.52 4.83; Ir(s) 1.39 -4.02 0.00; Ir(s) -1.35 -3.99 -0.19; Ir(s) 0.02 -1.61 -0.13; O(l) -2.80 3.18 2.96; O(l) 0.86 4.03 2.71; O(l) -4.14 0.13 2.94"}}, "notes": ["On the clean face, the saddle's mode hardly changes the reacting Ir–C distance, so it's mainly another motion, such as a turn, a slide or an approach to the slab.", "In RPBE the reactant lies above the free molecule at this structure, so barriers and rates from that state mean little there."], "doubts": ["The barrier to getting through the layer from the gas has no estimate here, and may be what limits this step."], "run_times": ["a search for a fragment's layers with the learned potential PET-MAD (212 atoms): 5,103 s on 16 vCPUs (AMD EPYC).", "anneals by molecular dynamics, and relaxations with a learned potential, and not DFT (168 atoms): 141 s on one shared H100.", "relaxations with a learned potential, and not DFT (168 atoms): 1 s on one shared H100.", "rev-vdW-DF2 relaxation of a slab in our DFT code, 4 runs (168 atoms): 200 to 463 s each on 16 vCPUs (AMD EPYC, Intel Xeon).", "a run of our DFT code that needed more memory, 3 runs (168 to 199 atoms): 357 to 712 s each on 16 vCPUs (Intel Xeon).", "rev-vdW-DF2 single point on a slab in our DFT code, with a search for lower electronic states, 2 runs (168 atoms): 722 to 909 s each on 32 vCPUs (AMD EPYC, Intel Xeon).", "a search for a fragment's poses with the learned potential PET-MAD (181 atoms): 1,815 s on 16 vCPUs (AMD EPYC).", "a search for a step's saddles with the learned potential PET-MAD, 2 runs (181 to 199 atoms): 5,127 to 6,231 s each on 16 vCPUs (AMD EPYC).", "a search for a fragment's poses among spectators with the learned potential PET-MAD (199 atoms): 945 s on 16 vCPUs (AMD EPYC).", "rev-vdW-DF2 search for a saddle and its ends in our DFT code, with the learned potential PET-MAD choosing the steps (199 atoms): 5,563 s on 16 vCPUs (Intel Xeon).", "r²SCAN+rVV10 single point on a slab in our DFT code, with a search for lower electronic states, 2 runs (168 to 199 atoms): 895 to 1,194 s each on 16 vCPUs (AMD EPYC).", "optB88-vdW single point on a slab in our DFT code, with a search for lower electronic states, 2 runs (168 to 199 atoms): 353 to 863 s each on 16 vCPUs (Intel Xeon).", "RPBE single point on a slab in our DFT code, with a search for lower electronic states, 2 runs (168 to 199 atoms): 244 to 320 s each on 16 vCPUs (AMD EPYC, Intel Xeon).", "rev-vdW-DF2 single point on a slab in our DFT code, with a search for lower electronic states (168 atoms): 229 s on 16 vCPUs (Intel Xeon).", "a run of our DFT code that needed more memory (199 atoms): 1,142 s on 32 vCPUs (Intel Xeon).", "rev-vdW-DF2 single point on a slab in our DFT code, with a search for lower electronic states (199 atoms): 872 s on 60 vCPUs (AMD EPYC).", "rev-vdW-DF2 force constants of an adsorbate by finite differences in our DFT code, 6 runs (199 atoms): 1,663 to 5,335 s each on 16 vCPUs (AMD EPYC, Intel Xeon)."]}